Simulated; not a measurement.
{"formula": "C13H13ClN4O6", "space_group": "P-1", "property": "effective masses", "method": {"name": "r²SCAN+rVV10 without spin–orbit coupling or phonons, as the bare bands' conductivity masses, averaged over each edge's carriers at 300 K", "program": "The DFT code and BoltzTraP2 26.3.1"}, "notes": ["A carrier's mass is the harmonic mean over directions.", "The distance to the next band is the least at one k-point, among the states within 0.1 eV of the edge.", "A density-of-states mass gives the effective density of states at 300 K, and can lie under the conductivity mass where a band isn't parabolic.", "Values are capped at 50 mₑ. A heavier mass is only rough, and the interpolation's noise can make it far too light.", "Coordinates of k are in the reciprocal axes of the conventional cell.", "The remaining notes are on the crystal's structure and ground state.", "In a crystal of molecules, the gap in r²SCAN+rVV10 was typically 35 to 45% narrower than by G₀W₀ in our tests."], "caution": "The crystal's structure or ground state is in some doubt; see the notes after the results.", "values": {"electron_mass_mₑ": 18, "electron_masses_by_direction_mₑ": {"at 3° from c": 9.7, "at 3° from a": 19, "normal to the ac plane": "over 50"}, "electron_density_of_states_mass_mₑ": 9.4, "effective_density_of_conduction_states_at_300_K_per_cm3": 7.3e+20, "conduction_bottom_at": "zone-boundary point k = (0.5, 0, 0.5)", "distance_to_the_next_conduction_band_eV": 0.0, "hole_mass_mₑ": 9.7, "hole_masses_by_direction_mₑ": {"along b": 3.8, "at 6° from a": 26, "at 6° from the normal to the ab plane": "over 50"}, "hole_density_of_states_mass_mₑ": 10, "effective_density_of_valence_states_at_300_K_per_cm3": 8.4e+20, "valence_top_at": "zone-boundary point k = (0, 0.5, 0)", "distance_to_the_next_valence_band_eV": 0.0}, "structure": {"cell": {"a": 8.291, "b": 8.517, "c": 10.468, "alpha": 76.2, "beta": 89.94, "gamma": 92.05}, "sites": [["C", "2i", 0.0302, 0.291, 0.133], ["C", "2i", 0.0287, 0.6679, 0.5559], ["C", "2i", 0.1226, 0.8532, 0.6814], ["C", "2i", 0.1619, 0.0721, 0.2674], ["C", "2i", 0.1709, 0.1193, 0.7474], ["C", "2i", 0.2036, 0.0186, 0.6643], ["C", "2i", 0.213, 0.7176, 0.7728], ["C", "2i", 0.2495, 0.2704, 0.7273], ["C", "2i", 0.2848, 0.2452, 0.0778], ["C", "2i", 0.2936, 0.111, 0.1844], ["C", "2i", 0.3183, 0.0681, 0.5637], ["C", "2i", 0.3607, 0.321, 0.6253], ["C", "2i", 0.3956, 0.2193, 0.5437], ["H", "2i", 0.0067, 0.6727, 0.4529], ["H", "2i", 0.0842, 0.3607, 0.3883], ["H", "2i", 0.118, 0.5775, 0.5936], ["H", "2i", 0.083, 0.0841, 0.8267], ["H", "2i", 0.1392, 0.532, 0.9423], ["H", "2i", 0.1532, 0.9726, 0.3537], ["H", "2i", 0.2218, 0.3486, 0.7914], ["H", "2i", 0.347, -0.0127, 0.5018], ["H", "2i", 0.3863, 0.2825, 0.0106], ["H", "2i", 0.3997, 0.0392, 0.2017], ["H", "2i", 0.4215, 0.439, 0.6101], ["H", "2i", 0.4852, 0.4652, 0.184], ["H", "2i", 0.4829, 0.2572, 0.4641], ["O", "2i", 0.0929, 0.6501, 0.162], ["O", "2i", 0.0914, 0.8271, 0.5581], ["O", "2i", 0.2623, 0.7365, 0.3157], ["O", "2i", 0.3106, 0.4913, 0.256], ["O", "2i", 0.3622, 0.7421, 0.102], ["O", "2i", 0.4087, 0.5573, 0.8493], ["N", "2i", 0.0319, 0.1629, 0.2393], ["N", "2i", 0.1129, 0.6393, 0.8754], ["N", "2i", 0.1548, 0.3351, 0.0518], ["N", "2i", 0.3581, 0.686, 0.7517], ["Cl", "2i", 0.2568, 0.6578, 0.2081]], "relaxed_in": "r²SCAN+rVV10", "starting_structure": "a measured one from the Crystallography Open Database"}, "ground_state": {"method": "r²SCAN+rVV10", "program": "dft", "energy_above_hull_meV_per_atom": 518, "magnetic_order": "none"}, "notes_on_the_results": {"notes": ["Electrons, whose edge lies at the zone-boundary point k = (0.5, 0, 0.5): 9.73 mₑ at 3° from c, 18.8 at 3° from a and 120 normal to the ac plane, with a harmonic mean of 18.3. Their density-of-states mass, with all bands and valleys, is 9.43 mₑ. At the edge's own wavevector, the next band lies 0.06 eV higher. Among the states within 0.1 eV of the edge, that vertical distance falls to zero.", "Holes, whose edge lies at the zone-boundary point k = (0, 0.5, 0): 3.78 mₑ along b, 26.1 at 6° from a and 150 at 6° from the normal to the ab plane, with a harmonic mean of 9.69. Their density-of-states mass, with all bands and valleys, is 10.4 mₑ. At the edge's own wavevector, the next band lies 0.09 eV lower. Among the states within 0.1 eV of the edge, that vertical distance falls to zero.", "The remaining notes are on the crystal's structure and ground state.", "The crystal's relaxation moved far from the starting structure.", "Its volume ends 6% smaller and its cell's c ends 10% shorter than in the measured structure from which it began. The calculation leaves out thermal and zero-point expansion."], "on_the_method": {"known_error": "We have no test on crystals of molecules or on bands as narrow as its electrons' and holes', whose masses depend strongly on the functional, and whose real carriers often hop as small polarons."}}, "run_times": {"this_property": ["r²SCAN+rVV10 single point with band energies, 5 runs (74 atoms, 18 k-points): from 27 s (bands at 1 k-point) to 3.4 min (bands at 320 k-points) on 16 vCPUs (Intel Xeon), summing to 8.3 min.", "BoltzTraP2, band interpolation and Boltzmann transport (74 atoms, 4 bands, 280 irreducible k-points): 2 s on 4 vCPUs (Intel Xeon).", "Together these used 2.2 vCPU-hours."]}}